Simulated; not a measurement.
{"formula": "Cs3Sn2Br7", "space_group": "I4/mmm", "property": "relaxed structure and formation energy", "method": {"name": "r²SCAN+rVV10", "program": "dft"}, "notes": ["A learned potential took the relaxation's first steps, and DFT finished it. No distortion of lower symmetry was looked for, except any that an order of spins or orbitals brings, so the crystal may be unstable against one.", "The values with spin–orbit coupling rest on a further run, with no atom moved. All the others leave it out.", "The hull is built from a list of measured and predicted phases of these elements, in the same method. Most of those were relaxed by a learned potential and then loosely by DFT, which in a few left the potential's cell as it was.", "A label such as Cs1 counts that element's sites, in the structure's order.", "The formation energy is relative to bcc Cs, grey Sn and solid Br₂.", "Our list of phases has no other structure of this formula, so none was compared.", "With spin–orbit coupling a gap in r²SCAN+rVV10 is usually too narrow, so it needn't be nearer the real one than the gap without."], "caution": "Some of these results are doubtful; see the notes after them.", "structure": {"cell": {"a": 5.765, "c": 29.273}, "sites": [["Cs", "2a", 0, 0, 0], ["Cs", "4e", 0, 0, 0.1797], ["Sn", "4e", 0, 0, 0.3995], ["Br", "2b", 0, 0, 0.5], ["Br", "4e", 0, 0, 0.3007], ["Br", "8g", 0, 0.5, 0.0961]], "relaxed_in": "r²SCAN+rVV10", "before_relaxation": {"source": "a calculated one from the Alexandria database", "space_group": "I4/mmm", "cell": {"a": 5.894, "c": 29.927}, "sites": [["Cs", "2a", 0, 0, 0], ["Cs", "4e", 0, 0, 0.1809], ["Sn", "4e", 0, 0, 0.3995], ["Br", "2b", 0, 0, 0.5], ["Br", "4e", 0, 0, 0.302], ["Br", "8g", 0, 0.5, 0.0978]]}}, "values": {"formation_energy_eV_per_atom": -1.465, "energy_above_hull_meV_per_atom": 9, "cohesive_energy_eV_per_atom": 3.1, "band_gap_eV": 1.02, "gap_is_direct": true, "least_direct_gap_eV": 1.02, "density_g_per_cm3": 4.08, "volume_Å3_per_atom": 40.53, "magnetic_order": "none", "formation_energy_with_spin_orbit_eV_per_atom": -1.458, "band_gap_with_spin_orbit_eV": 0.81, "least_direct_gap_with_spin_orbit_eV": 0.81, "dimensions_of_bonding": 3, "is_polar": false, "nearest_neighbours_Å": {"Sn–Br": 2.89, "Cs–Br": 3.54}, "neighbours": {"Cs1": "12 Br (8 at 4.03 and 4 at 4.08 Å) [CsBr₁₂ cuboctahedron]", "Cs2": "9 Br (1 at 3.54, 4 at 3.78 and 4 at 4.12 Å)", "Sn": "6 Br (5 at 2.89 and 1 at 2.94 Å) [SnBr₆ octahedron]", "Br1": "2 Sn at 2.94 Å (180° apart) and 4 Cs at 4.08 Å", "Br2": "1 Sn at 2.89 Å and 5 Cs (1 at 3.54 and 4 at 4.12 Å)", "Br3": "2 Sn at 2.89 Å (175° apart) and 4 Cs (2 at 3.78 and 2 at 4.03 Å)"}, "lowest_mixture_of_other_formulas": [{"formula": "Cs4SnBr6", "space_group": "R-3c", "share_of_atoms": 0.524, "formation_energy_eV_per_atom": -1.741, "structure_is_by_analogy": true}, {"formula": "CsSn2Br5", "space_group": "I4/mcm", "share_of_atoms": 0.476, "formation_energy_eV_per_atom": -1.18, "structure_is_from": "the Materials Project"}], "energy_above_that_mixture_meV_per_atom": 9}, "notes_on_the_results": {"notes": ["Through its 6 Br, Sn shares corners with 5 Sn (Sn–Br–Sn 175 to 180°). That count leaves out Cs.", "The relaxed crystal is itself among the listed phases, one from Alexandria.", "No moments survive from a start with parallel spins.", "The band gap is direct, at the zone-boundary point k = (0.5, 0.5, 0). Here k is in the reciprocal axes of the conventional cell.", "At its size, the gap in r²SCAN+rVV10 is typically 20 to 40% too narrow, by our tests, and can be under half the real one."], "on_the_method": {"known_error": "On compounds with a large volume per atom in our tests, it missed measured formation enthalpies by 0.06 eV per atom and volumes by 1.7% on average. Its competing phases and elements may have used any of our builds. Put on one zero, their energies agreed within 0.13 meV per atom in nine of ten, but about one magnetic run in fifty ended in another state."}}, "run_times": {"relaxation_and_ground_state": ["The learned potential PET-MAD, first guess at the structure, which DFT may not use (12 atoms): 14 s on 4 vCPUs (AMD EPYC).", "r²SCAN+rVV10 single point, 2 runs (12 atoms, 25 k-points): 11 s and 18 s (spin-polarised) on 4 vCPUs (Intel Xeon).", "r²SCAN+rVV10 relaxation (12 atoms, 25 k-points, 7 steps): 43 s on 4 vCPUs (Intel Xeon).", "r²SCAN+rVV10 relaxation (12 atoms, 100 k-points, 3 steps): 11 s on 16 vCPUs (Intel Xeon).", "r²SCAN+rVV10 single point with band energies (12 atoms, 25 k-points, bands at 26 k-points): 10 s on 16 vCPUs (Intel Xeon).", "r²SCAN+rVV10 single point with band energies, 2 runs (12 atoms, 25 k-points): 16 s (bands at 8 k-points) and 16 s (bands at 7 k-points) on 4 vCPUs (Intel Xeon).", "r²SCAN+rVV10+SOC single point with band energies, 2 runs (12 atoms, 25 k-points): 9 s (bands at 7 k-points) and 19 s (with a search for the band edges over many further k-points) on 16 vCPUs (Intel Xeon).", "Together these used 21 vCPU-minutes."]}}